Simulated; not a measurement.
{"formula": "InSbO4", "space_group": "P2_1/c", "property": "point defect", "of": {"defect": "interstitial H"}, "method": {"name": "r²SCAN supercell at one k-point, searched from several starting structures in PBEsol, corrected for its size, and set against HSE06's band edges", "program": "VASP 6.6.1, with our DFT code for the band edges and the permittivity, and pydefect 0.10.1 for the correction", "known_error": "Hydrogen's levels were 0.07 eV from measured ones on average in eight semiconductors; formation energies were 0.5 eV off for Schottky and Frenkel pairs, nearly all in halides, and a like calculation of neutral oxygen vacancies was 0.8 eV off."}, "notes": ["Charges from +1 to −1 were calculated, in a supercell of 72 atoms whose images lie 9.6 Å apart. There, at one mean-value k-point, away from Γ, VASP relaxed eleven defect structures with PBEsol, and then, with r²SCAN, the best at each charge that the defect held. A relaxation stops, often at its first step in the second functional, once it is predicted to gain under 4 meV more in the first or 8 meV in the second, and that gain is counted. One that runs out of steps may have up to 50 meV left. The size correction (after Kumagai and Oba) uses a static permittivity of 9.8 to 13.0 by axis.", "Only its likeliest places were calculated, so a lower one may have been missed. Only the nearest neighbours are listed, so longer bonds may be left out. HSE06 often makes so wide a gap too narrow, by a few tenths of an eV or, in the widest, by over 2 eV, so levels may lie further from one edge or both than is given, and one just inside the true gap may be missed. The edges' error also passes into the formation energies of charged states, and of those with a shallow or localised carrier.", "The remaining notes are on the crystal's structure and ground state.", "The gap of an oxide of Zn, Cd, In or tetravalent Sn in r²SCAN is often half the real one."], "structure": {"cell": {"a": 5.754, "b": 4.802, "c": 5.691, "beta": 111.22}, "sites": [["In", "2a", 0, 0, 0], ["Sb", "2d", 0.5, 0, 0.5], ["O", "4e", 0.1712, 0.1714, 0.3686], ["O", "4e", 0.3631, 0.7141, 0.6737]], "relaxed_in": "r²SCAN", "starting_structure": "a calculated one from the Alexandria database"}, "values": {"host_band_gap_eV": 2.74, "stable_charges": [1, 0], "transition_levels": [{"charges": "+1/0", "above_valence_band_eV": 2.71, "below_conduction_band_eV": 0.02, "kind": "shallow donor"}], "formation_energy_with_fermi_level_at_valence_band_top_eV": {"+1": -2.14, "0": 0.57}, "formation_energy_with_fermi_level_in_mid_gap_eV": -0.77, "growth_for_these_energies": {"favours_the_defect": "most", "chemical_potentials_from_elements_at_0_K_eV": {"H": -0.71}, "in_equilibrium_with": ["H₂ gas at 1000 K and 1 bar"]}}, "ground_state": {"method": "r²SCAN", "program": "our DFT code", "energy_above_hull_meV_per_atom": 0, "magnetic_order": "none"}, "notes_on_the_results": {"notes": ["Aligned by the mean electrostatic potential, HSE06's valence-band top lies 0.88 eV below r²SCAN's, and its conduction-band bottom 0.23 eV above r²SCAN's, whose gap is 1.62 eV with the supercell's settings. These values leave out spin–orbit coupling, which hardly changes the ground state's gap. Unless it is said below, a deep level stays put while those edges move, so its depth changes by that edge's shift.", "The level (+1/0) is shallow: no deeper state of its electron was found by a search that began in PBEsol, and a hydrogen-like model with a calculated band mass of 0.24 free-electron masses binds it by roughly 0.024 eV.", "At a charge of +1, it has 1 O at 0.99 Å.", "H₂ is taken as no richer than at 1000 K and 1 bar, and all else is at 0 K. Steam and hydrogen's other gaseous compounds are counted only as solids at 0 K, so in a crystal that hydrogen reduces easily the true formation energy is higher. With the Fermi level less than 2.14 eV above the valence-band top its energy is below zero, so it would form until it had pushed the Fermi level back."]}, "run_times": {"this_property": ["Our DFT code, r²SCAN single point (12 atoms, 64 k-points): 11 s on 4 vCPUs (AMD EPYC).", "Our DFT code, HSE06 single point (12 atoms, 64 k-points): 28 s on 16 vCPUs (AMD EPYC).", "Our DFT code, r²SCAN single point with band energies (12 atoms, 126 k-points, bands at 4 k-points): 13 s on 4 vCPUs (AMD EPYC).", "Our DFT code, r²SCAN DFPT Γ-point phonons, permittivity and Born charges with their ground state (12 atoms, 96 k-points, further k-points of its own for the field's response): 83 s on 16 vCPUs (AMD EPYC).", "pydefect, finite-size charge corrections, 11 runs: 2 to 6 s each on 4 vCPUs, summing to 35 s.", "Its runs, timed or not, include those on the perfect crystal, and any on an element, but not those behind its hull of competing phases."]}}